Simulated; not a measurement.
{"formula": "Sc3Co7B2", "space_group": "R-3m", "property": "electric field gradients and quadrupole couplings", "method": {"name": "r²SCAN", "program": "dft", "known_error": "In our tests on 74 crystals, none a known magnet or with a U, 83 quadrupole couplings lay typically 10% from the measured ones, but small ones can be far off, and in four salts with nearly degenerate d orbitals Fe's Mössbauer splittings were mostly 1.6 to 3 times too large."}, "notes": ["The gradients are for atoms at rest. Vzz is the tensor's principal value of largest size. A coupling is the size of eQVzz/h, for the isotope's tabulated quadrupole moment Q (Stone, IAEA, INDC(NDS)-0833, 2021). A site's number counts its element's sites in the structure's order.", "The gradients are those of the magnetic state, whose order, uneven filling of the orbitals or slight distortion can give a site a gradient or an asymmetry that the structure's symmetry forbids. Where it makes a site's atoms differ, the largest is given. An NQR line leaves out the hyperfine field of that order, which would split it.", "The remaining notes are on the crystal's structure and ground state.", "r²SCAN puts the magnetic metals Cr, Fe and Co too low in energy beside many of their compounds, so one that has been made can seem unstable, most of all where that element is among its competing phases.", "r²SCAN can give a metal moments that are too large, or that the real one lacks, and can choose the wrong order."], "structure": {"cell": {"a": 4.901, "c": 20.701}, "sites": [["Sc", "3a", 0, 0, 0], ["Sc", "6c", 0, 0, 0.1441], ["Co", "3b", 0, 0, 0.5], ["Co", "18h", 0.1668, 0.8332, 0.2621], ["B", "6c", 0, 0, 0.332]], "relaxed_in": "r²SCAN", "starting_structure": "a calculated one from the Alexandria database"}, "values": {"sites": {"Sc1": {"Vzz_1e21_V_per_m2": 1.67, "asymmetry": 0.0, "isotope": "45Sc", "quadrupole_coupling_size_MHz": 8.89, "highest_NQR_line_MHz": 1.9}, "Sc2": {"Vzz_1e21_V_per_m2": -0.33, "asymmetry": 0.0, "isotope": "45Sc", "quadrupole_coupling_size_MHz": 1.74, "highest_NQR_line_MHz": 0.373}, "Co1": {"Vzz_1e21_V_per_m2": -4.63, "asymmetry": 0.0, "isotope": "59Co", "quadrupole_coupling_size_MHz": 47.0, "highest_NQR_line_MHz": 10.1}, "Co2": {"Vzz_1e21_V_per_m2": -3.62, "asymmetry": 0.54, "isotope": "59Co", "quadrupole_coupling_size_MHz": 36.7, "highest_NQR_line_MHz": 7.64}, "B": {"Vzz_1e21_V_per_m2": -0.56, "asymmetry": 0.0, "Vzz_axis": "along c", "isotope": "11B", "quadrupole_coupling_size_MHz": 0.554, "highest_NQR_line_MHz": 0.277}}}, "ground_state": {"method": "r²SCAN", "program": "dft", "energy_above_hull_meV_per_atom": 30, "magnetic_order": "antiferromagnetic"}, "notes_on_the_results": {"notes": ["By Löwdin's projections, B's p orbital along the axis of Vzz holds 1.01 electrons, and the two across it 0.93 each on average. These counts move charge from anions to cations, so they compare only between sites with like neighbours, and to about 0.03 electron. In our tests an imbalance of under 0.2 electron followed the gradient poorly.", "At Sc1, Sc2, Co1 and Co2, a coarser mesh of k-points may change the gradient by up to a quarter, or by 0.04 × 10²¹ V/m² where it is small."]}, "run_times": {"this_property": ["r²SCAN single point with electric field gradients, 2 runs (24 atoms, spin-polarised): 48 s (392 k-points) and 78 s (784 k-points) on 16 vCPUs (AMD EPYC).", "r²SCAN single point (24 atoms, 392 k-points, spin-polarised): 65 s on 16 vCPUs (AMD EPYC).", "Together these used 51 vCPU-minutes."]}}